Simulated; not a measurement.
{"formula": "NaHg2O2I", "space_group": "P6_222", "property": "Seebeck coefficient against doping and temperature", "of": {"carriers": "holes"}, "method": {"name": "Boltzmann equation at a constant relaxation time, on HSE06's bands with spin–orbit coupling, as our own script fitted them to its levels and r²SCAN's", "program": "The DFT code and BoltzTraP2 26.3.1", "known_error": "In our only tests with gaps over 1 eV in r²SCAN, on three oxides and TiCoSb, whose gaps reach 2.2 eV, it fell short of all 14 measured coefficients, typically by a third. Our checks add no k-points between the lines that a note describes, so a value can occasionally be off by several times what they show, above all where many bands cross near an edge, as in a supercell."}, "notes": ["Each mass is that of one parabolic band with as many holes and the same conductivity or Seebeck coefficient.", "While one sign of carrier conducts, the coefficient depends on how the relaxation time changes with energy, and not on its length. The second set of values has scattering in proportion to the density of states, which in doped crystals missed measurements by more, nearly always falling short, and sometimes had the wrong sign.", "The highest power factor is sought among the dopings of 10¹⁷ to 10²¹ per cm³ that give the coefficient the carriers' own sign, and leave the Fermi level within 0.5 eV of the gap.", "Doping only moves the Fermi level in the static crystal's bands, which is crude at 10²¹ per cm³. Phonon drag and polarons are left out, and whether the crystal can be so doped or so heated isn't calculated.", "The remaining notes are on the crystal's structure and ground state.", "The gap in r²SCAN is typically 20 to 30% too narrow, by our tests.", "With spin–orbit coupling a gap in r²SCAN is usually too narrow, so it needn't be nearer the real one than the gap without."], "caution": "Some of these results are doubtful; see the notes after them.", "values": {"net_doping_per_cm3": [1e+18, 1e+19, 1e+20, 1e+21], "seebeck_coefficient_microvolt_per_K": {"300 K": [630, 432, 238, 60], "600 K": [700, 502, 304, 117], "900 K": [746, 548, 350, 162]}, "seebeck_coefficient_with_scattering_by_density_of_states_microvolt_per_K": {"300 K": [582, 385, 196, 38], "600 K": [662, 464, 268, 83], "900 K": [707, 508, 311, 122]}, "seebeck_coefficient_by_axis_microvolt_per_K": {"a": {"300 K": [633, 435, 239, 60], "600 K": [698, 500, 302, 112], "900 K": [741, 542, 344, 154]}, "c": {"300 K": [576, 378, 187, 88], "600 K": [740, 542, 353, 230], "900 K": [850, 652, 456, 278]}}, "conductivity_over_relaxation_time_1e18_per_ohm_m_s": {"300 K": [0.027, 0.27, 2.6, 21], "600 K": [0.021, 0.21, 2.1, 17], "900 K": [0.018, 0.18, 1.7, 15]}, "conductivity_over_relaxation_time_by_axis_1e18_per_ohm_m_s": {"a": {"300 K": [0.039, 0.39, 3.8, 30], "600 K": [0.031, 0.31, 3.0, 25], "900 K": [0.025, 0.25, 2.5, 21]}, "c": {"300 K": [0.0034, 0.033, 0.29, 1.5], "600 K": [0.0023, 0.023, 0.22, 2.1], "900 K": [0.0027, 0.027, 0.27, 3.0]}}, "fermi_level_below_the_valence_band_top_eV": {"300 K": [-0.13, -0.07, 0.0, 0.11], "600 K": [-0.31, -0.19, -0.07, 0.09], "900 K": [-0.51, -0.34, -0.15, 0.05]}, "conductivity_mass_in_electron_masses": {"300 K": [1.0, 1.0, 1.1, 1.4], "600 K": [1.3, 1.3, 1.3, 1.6], "900 K": [1.6, 1.6, 1.6, 1.9]}, "seebeck_mass_in_electron_masses": {"300 K": [2.9, 2.9, 2.8, 2.0], "600 K": [2.5, 2.5, 2.4, 2.2], "900 K": [2.4, 2.4, 2.4, 2.3]}, "highest_power_factor_over_relaxation_time_1e10_W_per_m_K2_s": {"300 K": 17, "600 K": 28, "900 K": 40}, "doping_at_that_power_factor_per_cm3": {"300 K": 2e+20, "600 K": 4e+20, "900 K": 9e+20}, "seebeck_coefficient_at_that_power_factor_microvolt_per_K": {"300 K": 169, "600 K": 179, "900 K": 174}, "gap_of_these_bands_eV": 2.31}, "structure": {"cell": {"a": 6.692, "c": 10.117}, "sites": [["Na", "3a", 0, 0, 0], ["Hg", "6f", 0.5, 0, 0.167], ["O", "6j", 0.1497, 0.2994, 0.5], ["I", "3d", 0.5, 0, 0.5]], "relaxed_in": "r²SCAN", "starting_structure": "a measured one from the Crystallography Open Database"}, "ground_state": {"method": "r²SCAN", "program": "dft", "energy_above_hull_meV_per_atom": 0, "magnetic_order": "none"}, "notes_on_the_results": {"notes": ["The bands are r²SCAN's, corrected by a fit to HSE06's own levels at 36 k-points. Near the edges the fit misses a point that is left out of it by about 4 meV, on average.", "The bands have a gap of 2.31 eV, against a gap of 1.67 eV in r²SCAN with spin–orbit coupling.", "Within 0.3 eV of their top, the valence bands have maxima at M (3 valleys), at a point near k = (0.31, 0.26, 0) (2 valleys, in one spin–orbit branch, 0.19 eV lower), at a point near k = (0.39, 0.22, 0) (2 valleys, in one spin–orbit branch, 0.22 eV lower) and at M (3 valleys, in one spin–orbit branch, 0.29 eV lower). Here k is in the reciprocal axes of the conventional cell. Valleys with a barrier of under 15 meV between them count as one. Where the coupling parts the spins, a valley that is named for a point may lie beside it. Where two bands cross, the interpolation can make the crossing look like a valley.", "The sums count the calculated bands' states within 1.2 eV of the band edges, with BoltzTraP2's limit on the Fermi function's argument (fd._FD_XMAX) set to 60. For the second set, our script finds the mean squared velocity at each energy in bins of 0.005 meV, on up to eight randomly shifted k-meshes.", "BoltzTraP2 interpolated the bands from 198 k-points that symmetry leaves distinct, and misses further points near the edges by about 2 meV. The crystal's lattice planes lie up to 10.1 Å apart, so each k-point near a band edge was put on a line of 16 across the zone, at right angles to those planes. As a check, the sums were repeated with lines of half as many, and with a Fourier series that is smoother from one line to the next, each time with other random shifts. That changes the given tables of Seebeck coefficients and conductivities by 2% or less, with a coefficient's size taken as at least 86 μV/K and at most 500.", "The values without an axis are for grains of all orientations side by side. It can conduct under 5% as well along c as it does at best, so the coefficient there is of little use."]}, "run_times": {"this_property": ["r²SCAN+SOC single point with band energies, 6 runs (18 atoms, 48 k-points): from 36 s (bands at 12 k-points) to 1.9 min (bands at 44 k-points) on 16 vCPUs, summing to 6.0 min.", "Gaussian-process model of a hybrid's correction to the bands, 3 runs: 1 to 2 s each on 4 vCPUs (AMD EPYC), summing to 5 s.", "HSE06+SOC single point with band energies, 5 runs (18 atoms, 18 k-points, bands at 6 k-points, light settings): 4.4 to 8.1 min each on 32 vCPUs (Intel Xeon), summing to 30 min.", "r²SCAN+SOC single point with band energies, 2 runs (18 atoms, 48 k-points): 2.5 min (bands at 49 k-points) and 2.5 min (bands at 50 k-points) on 16 vCPUs (Intel Xeon).", "BoltzTraP2, band interpolation and Boltzmann transport, 3 runs (18 atoms, 22 bands): from 18 s to 20 s (both of those: 198 irreducible k-points) on 4 vCPUs (AMD EPYC), summing to 56 s.", "BoltzTraP2, band interpolation and search for valleys (18 atoms, 22 bands, 105 irreducible k-points): 3 s on 4 vCPUs (AMD EPYC).", "Together these used 19 vCPU-hours."]}}